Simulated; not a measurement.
{"formula": "CaGeO3", "space_group": "P-1", "property": "point defect", "of": {"defect": "F on O's site", "site": ["O", "2i", 0.2252, 0.6373, 0.538]}, "method": {"name": "r²SCAN supercell at one k-point, searched from several starting structures in PBEsol, corrected for its size, and set against HSE06's band edges, with the energies of the states that are stable or nearly so from a larger supercell of 150 atoms", "program": "VASP 6.6.1, with our DFT code for the band edges and the permittivity, and pydefect 0.10.1 for the correction", "known_error": "Twenty donors' levels were 0.15 eV from measured ones on average, but the seven deeper than 0.1 eV were 0.4 off and the worst 1.4; formation energies were 0.5 eV off for Schottky and Frenkel pairs, nearly all in halides, and a like calculation of neutral oxygen vacancies was 0.8 eV off; those tests had no larger supercell."}, "notes": ["Only the nearest neighbours are listed, so longer bonds may be left out. An element's sites are numbered in the order in which the structure lists them. HSE06 often makes so wide a gap too narrow, by a few tenths of an eV or, in the widest, by over 2 eV, so levels may lie further from one edge or both than is given, and one just inside the true gap may be missed. The edges' error also passes into the formation energies of charged states, and of those with a shallow or localised carrier.", "The remaining notes are on the crystal's structure and ground state.", "A real form can lie above another if it is made at high pressure or temperature. DFT can also misrank two forms, as r²SCAN puts rutile above anatase, and hcp Co above bcc.", "The gap in r²SCAN is typically 20 to 30% too narrow, by our tests."], "values": {"host_band_gap_eV": 5.42, "stable_charges": [1, -1], "transition_levels": [{"charges": "+1/-1", "above_valence_band_eV": 3.51, "below_conduction_band_eV": 1.91}], "formation_energy_with_fermi_level_at_valence_band_top_eV": {"+1": -2.22, "0": 1.65, "-1": 4.81}, "formation_energy_with_fermi_level_in_mid_gap_eV": 0.49, "growth_for_these_energies": {"favours_the_defect": "most", "chemical_potentials_from_elements_at_0_K_eV": {"F": -4.28, "O": -2.82}, "in_equilibrium_with": ["elemental Ge", "solid Ca₂GeO₄ from the Materials Project", "solid CaF₂ from the Materials Project"]}, "capture_of_a_carrier": {"charge_before": -1, "captures": "hole", "zero_phonon_line_eV": 3.17, "relaxation_energy_eV": 1.49, "mean_phonon_energy_meV": 50, "huang_rhys_factor": 29.8, "classical_barrier_to_nonradiative_capture_eV": 0.47, "emission_peak_if_radiative_eV": 1.68, "emission_width_at_300_K_eV": 0.74}}, "structure": {"cell": {"a": 7.301, "b": 7.543, "c": 8.135, "alpha": 103.48, "beta": 94.69, "gamma": 90.11}, "sites": [["Ca", "2i", 0.0305, 0.2536, 0.0124], ["Ca", "2i", 0.2586, 0.9268, 0.7078], ["Ca", "2i", 0.2613, 0.426, 0.7084], ["Ge", "2i", 0.2221, 0.5558, 0.3223], ["Ge", "2i", 0.2251, 0.1063, 0.3184], ["Ge", "2i", 0.4466, 0.7738, 0.0945], ["O", "2i", 0.026, 0.5735, 0.192], ["O", "2i", 0.0278, 0.0239, 0.1883], ["O", "2i", 0.2252, 0.6373, 0.538], ["O", "2i", 0.2304, 0.1267, 0.5321], ["O", "2i", 0.2594, 0.3197, 0.2707], ["O", "2i", 0.2892, 0.7257, 0.9194], ["O", "2i", 0.3165, 0.2292, 0.904], ["O", "2i", 0.4186, 0.6296, 0.2387], ["O", "2i", 0.421, 0.9969, 0.2261]], "relaxed_in": "r²SCAN", "starting_structure": "a measured one from the Crystallography Open Database"}, "ground_state": {"method": "r²SCAN", "program": "our DFT code", "energy_above_hull_meV_per_atom": 12, "magnetic_order": "none"}, "notes_on_the_results": {"notes": ["Charges from +1 to −1 were calculated, in a supercell of 60 atoms whose images lie 9.7 Å apart. There, at one mean-value k-point, away from Γ, VASP relaxed 37 defect structures with PBEsol, and then, with r²SCAN, the best at each charge that the defect held. A relaxation stops, often at its first step in the second functional, once it is predicted to gain under 4 meV more in the first or 8 meV in the second, and that gain is counted. One that runs out of steps may have up to 50 meV left. The size correction (after Kumagai and Oba) uses a static permittivity of 7.3 to 8.2 by axis. Each of three sites of O had its own search through the charges. The numbers here are for the site O3, on which the defect costs least in r²SCAN, to within 0.05 eV, at a charge of −1. Of the nine sites that O has, only three were calculated.", "Aligned by the mean electrostatic potential, HSE06's valence-band top lies 0.79 eV below r²SCAN's, and its conduction-band bottom 0.36 eV above r²SCAN's, whose gap is 4.28 eV with the supercell's settings. Unless it is said below, a deep level stays put while those edges move, so its depth changes by that edge's shift.", "With r²SCAN, VASP also relaxed the states that are stable or nearly so in a larger supercell, of 150 atoms whose images lie 12.3 Å apart, and corrected them likewise. That changed their energies by +0.01 eV at +1, +0.05 eV at 0 and +0.05 eV at −1. The results include those changes, while the structures, the relaxation that follows a capture and any other state's energy are the first cell's. Counting from the valence-band top, the first cell alone gave (+1/−1) at 3.49 eV.", "The level (+1/−1) takes more than one electron at once (negative U), and there the charge 0 lies 0.35 eV higher.", "At a charge of +1, it has 1 Ge at 1.81 Å and 1 Ca at 2.29 Å, where O had 1 Ge at 1.72 Å and 2 Ca at 2.30 to 2.35 Å (of which 1 Ca is now 2.91 Å away), and lies 0.5 Å off the site, and one O atom has moved 0.9 Å towards the defect's site. At a charge of −1, it has 2 Ca at 2.29 Å, 2 O at 2.70 to 2.75 Å and 1 Ge at 2.71 Å, where O had 1 Ge at 1.72 Å and 2 Ca at 2.30 to 2.35 Å, and lies 1.3 Å off the site, and one O atom has moved 0.9 Å towards the defect's site.", "These energies put the crystal 3 meV per atom above its competing phases of other formulas, which is within the functional's error, so it is taken as level with them, which narrows the chemical potentials' range or fixes them.", "At a charge of −1 the defect can capture a hole from the valence-band top, which frees 3.17 eV. The atoms then move, by 5.2 amu^½ Å in mass-weighted distance, and give 1.49 eV to phonons, so the emission peaks at 1.68 eV. Of that relaxation, 0.39 eV is the correction for the cell's size, mostly for the ions' polarisation beyond it. The motion and its forces are only those within the cell. By the forces that set off that motion, the phonons' mean energy is 50 meV, and so the Huang–Rhys factor is 30. That makes the band 0.64 eV wide at half its height in the cold, and 0.74 eV at 300 K. The two states' parabolas cross 0.47 eV up, which is the classical barrier to capture without light. Any error in HSE06's gap passes into these energies. This capture is at the level (0/−1), 3.17 eV above the valence-band top and 2.25 eV below the conduction-band bottom. That isn't among the levels above, since the state at a charge of 0 misses being stable by 0.35 eV where it comes nearest. In that state, with one unpaired electron and 62% of the atoms' spin on one Ge and one O, it has 1 Ge at 2.16 Å and 2 Ca at 2.30 to 2.36 Å, where O had 1 Ge at 1.72 Å and 2 Ca at 2.30 to 2.35 Å, and lies 0.7 Å off the site, and one O atom has moved 0.9 Å towards the defect's site. Stiff modes rule the phonons' mean energy, so the Huang–Rhys factor is a lower bound. The hole is taken from its band's edge, though by this method it first traps itself in this crystal, by 0.74 eV, which would lower the zero-phonon line by as much. In our tests in GaN, this method's emission peaks were 0.15 to 0.9 eV too low.", "The levels on the other sites are only for information, and are from r²SCAN's energies in the first supercell, counted from HSE06's valence-band top. On O1 it costs 0.21 eV more in mid-gap, and has (+1/−1) at 3.72 eV. On O5 it costs 0.64 eV more in mid-gap, and has (+1/−1) at 3.50 eV.", "F₂ and O₂ are taken as no richer than at 1000 K and 1 bar, and all else is at 0 K. With the Fermi level less than 2.22 eV above the valence-band top, or less than 0.61 eV below the conduction-band bottom, its energy is below zero, so it would form until it had pushed the Fermi level back.", "The remaining notes are on the crystal's structure and ground state.", "The crystal lies 12 meV per atom above another structure of this formula, one from the Materials Project in space group I4_1/a."]}, "run_times": {"this_property": ["Our DFT code, r²SCAN single point (30 atoms, 24 k-points): 8 s on 16 vCPUs (AMD EPYC).", "Our DFT code, HSE06 single point with band energies (30 atoms, 18 k-points, bands at 6 k-points): 3.8 min on 16 vCPUs (AMD EPYC).", "Our DFT code, r²SCAN single point with band energies (30 atoms, 48 k-points, bands at 4 k-points): 12 s on 16 vCPUs (AMD EPYC).", "Our DFT code, r²SCAN DFPT Γ-point phonons, permittivity and Born charges with their ground state (30 atoms, 24 k-points, further k-points of its own for the field's response): 2.0 min on 16 vCPUs (AMD EPYC).", "pydefect, finite-size charge corrections, 36 runs: 1 to 4 s each on 4 vCPUs, summing to 67 s.", "Its runs, timed or not, include those on the perfect crystal, and any on an element, but not those behind its hull of competing phases."]}}